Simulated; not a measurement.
{"formula": "Zr2PtAuAl2", "space_group": "P-6m2", "property": "plasma frequency and Fermi velocity", "method": {"name": "r²SCAN", "program": "The DFT code and BoltzTraP2 26.3.1", "known_error": "In our tests on 28 metals, its plasma frequencies missed the measured ones by 13% in the median and were mostly too high, most of all in the magnets Fe and FeSn, at 1.7 and 2.6 times the measured."}, "notes": ["BoltzTraP2 interpolated the bands from 162 irreducible k-points. The sums over the Fermi surface are at 300 K, without spin–orbit coupling. The plasma frequency is Drude's, unscreened. All electrons are taken to have one mean free path λ, which isn't calculated. Correlations that make electrons heavier are left out.", "These are the figures of the magnetic order that is given, and can change much with that order.", "The remaining notes are on the crystal's structure and ground state.", "r²SCAN can give a metal moments that are too large, or that the real one lacks, and can choose the wrong order."], "caution": "The crystal's structure or ground state is in some doubt; see the notes after the results.", "values": {"plasma_frequency_eV": 4.11, "rms_fermi_velocity_1e5_m_per_s": 5.14, "resistivity_times_mean_free_path_1e-16_ohm_m2": 15.9, "lowest_plasma_frequency_eV": 3.62, "highest_plasma_frequency_eV": 4.95, "resistivity_times_mean_free_path_along_best_axis_1e-16_ohm_m2": 9.92, "resistivity_times_mean_free_path_along_worst_axis_1e-16_ohm_m2": 22.6, "spin_polarisation_of_current_percent": -19}, "structure": {"cell": {"a": 4.435, "c": 6.334}, "sites": [["Zr", "2g", 0, 0, 0.2417], ["Pt", "1c", "1/3", "2/3", 0], ["Au", "1f", "2/3", "1/3", 0.5], ["Al", "1d", "1/3", "2/3", 0.5], ["Al", "1e", "2/3", "1/3", 0]], "relaxed_in": "r²SCAN", "starting_structure": "a calculated one from the Open Quantum Materials Database"}, "ground_state": {"method": "r²SCAN", "program": "dft", "energy_above_hull_meV_per_atom": 110, "magnetic_order": "ferromagnetic", "kind_of_order_is_decided_in_this_method": false}, "notes_on_the_results": {"notes": ["The plasma frequency is 3.62 eV in the ab plane and 4.95 along c, with a root mean square of 4.11.", "The resistivity times λ is 22.6 × 10⁻¹⁶ Ω m² in the ab plane and 9.92 along c, with a harmonic mean of 15.9.", "The mean plasma frequency is 2.62 eV for the majority spin and 3.17 eV for the minority spin, which add in squares. In these sums the two spins have 0.21 and 0.23 states per eV and atom, with root-mean-square velocities of 4.75 and 5.46 × 10⁵ m/s. With one relaxation time, the current's spin polarisation is 19%, in favour of the minority spin.", "The remaining notes are on the crystal's structure and ground state.", "The magnetic order is undecided, since the lowest states are too close to rank with confidence."]}, "run_times": {"this_property": ["r²SCAN single point with band energies, 3 runs (6 atoms, 1,152 k-points, spin-polarised): from 7 s (bands at 80 k-points) to 27 s (bands at 162 k-points) on 16 vCPUs, summing to 51 s.", "BoltzTraP2, band interpolation and Boltzmann transport, 2 runs (6 atoms): 16 s (14 bands, 80 irreducible k-points) and 16 s (13 bands, 162 irreducible k-points) on 4 vCPUs (AMD EPYC).", "Together these used 16 vCPU-minutes."]}}